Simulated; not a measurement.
{"series": "A molecule breaks one of a surface atom's bonds (the proton's relay: none; the surface: amorphous Si₃N₄ with 4.3 NH₂ and 4.3 NH per nm²; the site: 3; the bond: to *N (a back bond); the atom's end groups: (NH₂); the atom's bonds to the solid: 3)", "what_changes": "the etchant", "about": "These values are gathered from the members' own records, and the series may have further members that aren't given here. A pair of members is compared in the methods that have both. The methods disagree on it if two put it in opposite orders, each by more than any stated margin, and it's otherwise too close to tell if one is within that margin. Signs are counted likewise. A percentage is null where the mean size is within the margin. Agreement between methods doesn't show that they're right.", "quantities": [{"quantity": "the barrier from the lowest earlier minimum on the surface to the saddle, in eV", "methods_and_checks": ["Plane-wave PAW DFT on slabs in VASP 6.6.1, with no zero-point terms. A learned potential proposed the structures, r²SCAN+rVV10 converged them, and any other method is a single point on those. Where 17 saddles from the same search were set against experiments, mostly for small molecules on silicon and metals, r²SCAN+rVV10's energy from the gas was off by 0.38 eV on average (70% of their mean size), and too low in 16. Against seven measured activation energies of eliminations from silanes, halodisilanes and germanes in the gas, r²SCAN+rVV10 with zero-point terms was off by 0.18 eV on average (8%), and missed our mark on the changes between like reactions (0.28 eV off, or about 100% of their mean size). On those molecules ωB97M-V (7%) and CCSD(T) (5%) met our marks. The highest step of one atom's removal didn't predict the measured activation energies of eight whole etches of Si and SiO₂, and missed our mark. Three of those, all by halogens or their atoms, had a stage for which no path to a stable product was found, and the other five were off by 0.8 eV on average (about 80%). These checks, and any counts of repeated searches, are from calculations in our DFT code, another code. The quickest 26 of 28 steps that were searched afresh in both codes had the same sort of outcome, though in one a search found only a part of the path. Their r²SCAN+rVV10 barriers and other energies differed by a mean 0.018 eV (under 2%), and by at most 0.05 eV but for two reaction energies (0.13 and 0.28 eV), whose searches probably found different products. The other 2 weren't compared. RPBE has no dispersion term, so can put a state that dispersion binds, as it does a large adsorbed molecule, far too high. The methods' agreement is therefore also counted without it."], "members": [{"member": "HCl", "note": "No path was found."}, {"member": "HF", "note": "Its own record lists a doubt. A proton is held on the way by the surface's own N, so the surface helps this path as a base or a relay would. The proton goes by way of the NH₂ on the reacting atom itself. ", "r²SCAN+rVV10": 1.31, "HSE06-D3(BJ)": 1.38, "rev-vdW-DF2": 1.37, "RPBE": 1.53}, {"member": "H₂O", "note": "Its own record lists a doubt. A proton is held on the way by the surface's own N, so the surface helps this path as a base or a relay would. ", "r²SCAN+rVV10": 1.89, "HSE06-D3(BJ)": 1.99, "rev-vdW-DF2": 1.79, "RPBE": 1.98}], "agreement": {"margin": 0.03, "all methods but RPBE": {"on_each_member's_sign": {"agree": 2, "disagree": 0}, "on_each_pair's_order": {"agree": 1, "disagree": 0}}, "all methods": {"on_each_member's_sign": {"agree": 2, "disagree": 0}, "on_each_pair's_order": {"agree": 1, "disagree": 0}}, "HSE06-D3(BJ) against r²SCAN+rVV10": {"on_each_member's_sign": {"agree": 2, "disagree": 0}, "on_each_pair's_order": {"agree": 1, "disagree": 0}, "mean_difference": 0.085, "mean_absolute_difference_as_percent_of_the_mean_size": 5.3, "mean_absolute_difference_in_changes_between_members_as_percent_of_their_mean_size": 5.2}, "rev-vdW-DF2 against r²SCAN+rVV10": {"on_each_member's_sign": {"agree": 2, "disagree": 0}, "on_each_pair's_order": {"agree": 1, "disagree": 0}, "mean_difference": -0.02, "mean_absolute_difference_as_percent_of_the_mean_size": 5.0, "mean_absolute_difference_in_changes_between_members_as_percent_of_their_mean_size": 27.6}, "RPBE against r²SCAN+rVV10": {"on_each_member's_sign": {"agree": 2, "disagree": 0}, "on_each_pair's_order": {"agree": 1, "disagree": 0}, "mean_difference": 0.155, "mean_absolute_difference_as_percent_of_the_mean_size": 9.7, "mean_absolute_difference_in_changes_between_members_as_percent_of_their_mean_size": 22.4}}}, {"quantity": "the largest rise on the whole way from the reactants to the products, any desorption included, in eV", "methods_and_checks": ["Plane-wave PAW DFT on slabs in VASP 6.6.1, with no zero-point terms. A learned potential proposed the structures, r²SCAN+rVV10 converged them, and any other method is a single point on those. Where 17 saddles from the same search were set against experiments, mostly for small molecules on silicon and metals, r²SCAN+rVV10's energy from the gas was off by 0.38 eV on average (70% of their mean size), and too low in 16. Against seven measured activation energies of eliminations from silanes, halodisilanes and germanes in the gas, r²SCAN+rVV10 with zero-point terms was off by 0.18 eV on average (8%), and missed our mark on the changes between like reactions (0.28 eV off, or about 100% of their mean size). On those molecules ωB97M-V (7%) and CCSD(T) (5%) met our marks. The highest step of one atom's removal didn't predict the measured activation energies of eight whole etches of Si and SiO₂, and missed our mark. Three of those, all by halogens or their atoms, had a stage for which no path to a stable product was found, and the other five were off by 0.8 eV on average (about 80%). These checks, and any counts of repeated searches, are from calculations in our DFT code, another code. The quickest 26 of 28 steps that were searched afresh in both codes had the same sort of outcome, though in one a search found only a part of the path. Their r²SCAN+rVV10 barriers and other energies differed by a mean 0.018 eV (under 2%), and by at most 0.05 eV but for two reaction energies (0.13 and 0.28 eV), whose searches probably found different products. The other 2 weren't compared. RPBE has no dispersion term, so can put a state that dispersion binds, as it does a large adsorbed molecule, far too high. The methods' agreement is therefore also counted without it."], "members": [{"member": "HCl", "note": "No path was found."}, {"member": "HF", "note": "Its own record lists a doubt. A proton is held on the way by the surface's own N, so the surface helps this path as a base or a relay would. The proton goes by way of the NH₂ on the reacting atom itself. ", "r²SCAN+rVV10": 1.31, "HSE06-D3(BJ)": 1.38, "rev-vdW-DF2": 1.37, "RPBE": 1.53}, {"member": "H₂O", "note": "Its own record lists a doubt. A proton is held on the way by the surface's own N, so the surface helps this path as a base or a relay would. ", "r²SCAN+rVV10": 1.89, "HSE06-D3(BJ)": 1.99, "rev-vdW-DF2": 1.79, "RPBE": 1.98}], "agreement": {"margin": 0.03, "all methods but RPBE": {"on_each_member's_sign": {"agree": 2, "disagree": 0}, "on_each_pair's_order": {"agree": 1, "disagree": 0}}, "all methods": {"on_each_member's_sign": {"agree": 2, "disagree": 0}, "on_each_pair's_order": {"agree": 1, "disagree": 0}}, "HSE06-D3(BJ) against r²SCAN+rVV10": {"on_each_member's_sign": {"agree": 2, "disagree": 0}, "on_each_pair's_order": {"agree": 1, "disagree": 0}, "mean_difference": 0.085, "mean_absolute_difference_as_percent_of_the_mean_size": 5.3, "mean_absolute_difference_in_changes_between_members_as_percent_of_their_mean_size": 5.2}, "rev-vdW-DF2 against r²SCAN+rVV10": {"on_each_member's_sign": {"agree": 2, "disagree": 0}, "on_each_pair's_order": {"agree": 1, "disagree": 0}, "mean_difference": -0.02, "mean_absolute_difference_as_percent_of_the_mean_size": 5.0, "mean_absolute_difference_in_changes_between_members_as_percent_of_their_mean_size": 27.6}, "RPBE against r²SCAN+rVV10": {"on_each_member's_sign": {"agree": 2, "disagree": 0}, "on_each_pair's_order": {"agree": 1, "disagree": 0}, "mean_difference": 0.155, "mean_absolute_difference_as_percent_of_the_mean_size": 9.7, "mean_absolute_difference_in_changes_between_members_as_percent_of_their_mean_size": 22.4}}}, {"quantity": "the saddle's energy from the gas, in eV", "methods_and_checks": ["Plane-wave PAW DFT on slabs in VASP 6.6.1, with no zero-point terms. A learned potential proposed the structures, r²SCAN+rVV10 converged them, and any other method is a single point on those. Where 17 saddles from the same search were set against experiments, mostly for small molecules on silicon and metals, r²SCAN+rVV10's energy from the gas was off by 0.38 eV on average (70% of their mean size), and too low in 16. Against seven measured activation energies of eliminations from silanes, halodisilanes and germanes in the gas, r²SCAN+rVV10 with zero-point terms was off by 0.18 eV on average (8%), and missed our mark on the changes between like reactions (0.28 eV off, or about 100% of their mean size). On those molecules ωB97M-V (7%) and CCSD(T) (5%) met our marks. The highest step of one atom's removal didn't predict the measured activation energies of eight whole etches of Si and SiO₂, and missed our mark. Three of those, all by halogens or their atoms, had a stage for which no path to a stable product was found, and the other five were off by 0.8 eV on average (about 80%). These checks, and any counts of repeated searches, are from calculations in our DFT code, another code. The quickest 26 of 28 steps that were searched afresh in both codes had the same sort of outcome, though in one a search found only a part of the path. Their r²SCAN+rVV10 barriers and other energies differed by a mean 0.018 eV (under 2%), and by at most 0.05 eV but for two reaction energies (0.13 and 0.28 eV), whose searches probably found different products. The other 2 weren't compared. RPBE has no dispersion term, so can put a state that dispersion binds, as it does a large adsorbed molecule, far too high. The methods' agreement is therefore also counted without it."], "members": [{"member": "HCl", "note": "No path was found."}, {"member": "HF", "note": "Its own record lists a doubt. A proton is held on the way by the surface's own N, so the surface helps this path as a base or a relay would. The proton goes by way of the NH₂ on the reacting atom itself. ", "r²SCAN+rVV10": 0.3, "HSE06-D3(BJ)": 0.44, "rev-vdW-DF2": 0.4, "RPBE": 0.88}, {"member": "H₂O", "note": "Its own record lists a doubt. A proton is held on the way by the surface's own N, so the surface helps this path as a base or a relay would. ", "r²SCAN+rVV10": 1.16, "HSE06-D3(BJ)": 1.32, "rev-vdW-DF2": 1.13, "RPBE": 1.78}], "agreement": {"margin": 0.03, "all methods but RPBE": {"on_each_member's_sign": {"agree": 2, "disagree": 0}, "on_each_pair's_order": {"agree": 1, "disagree": 0}}, "all methods": {"on_each_member's_sign": {"agree": 2, "disagree": 0}, "on_each_pair's_order": {"agree": 1, "disagree": 0}}, "HSE06-D3(BJ) against r²SCAN+rVV10": {"on_each_member's_sign": {"agree": 2, "disagree": 0}, "on_each_pair's_order": {"agree": 1, "disagree": 0}, "mean_difference": 0.15, "mean_absolute_difference_as_percent_of_the_mean_size": 20.5, "mean_absolute_difference_in_changes_between_members_as_percent_of_their_mean_size": 2.3}, "rev-vdW-DF2 against r²SCAN+rVV10": {"on_each_member's_sign": {"agree": 2, "disagree": 0}, "on_each_pair's_order": {"agree": 1, "disagree": 0}, "mean_difference": 0.035, "mean_absolute_difference_as_percent_of_the_mean_size": 8.9, "mean_absolute_difference_in_changes_between_members_as_percent_of_their_mean_size": 15.1}, "RPBE against r²SCAN+rVV10": {"on_each_member's_sign": {"agree": 2, "disagree": 0}, "on_each_pair's_order": {"agree": 1, "disagree": 0}, "mean_difference": 0.6, "mean_absolute_difference_as_percent_of_the_mean_size": 82.2, "mean_absolute_difference_in_changes_between_members_as_percent_of_their_mean_size": 4.7}}}, {"quantity": "the reaction energy, in eV", "methods_and_checks": ["Plane-wave PAW DFT on slabs in VASP 6.6.1, with no zero-point terms. A learned potential proposed the structures, r²SCAN+rVV10 converged them, and any other method is a single point on those. Where 17 saddles from the same search were set against experiments, mostly for small molecules on silicon and metals, r²SCAN+rVV10's energy from the gas was off by 0.38 eV on average (70% of their mean size), and too low in 16. Against seven measured activation energies of eliminations from silanes, halodisilanes and germanes in the gas, r²SCAN+rVV10 with zero-point terms was off by 0.18 eV on average (8%), and missed our mark on the changes between like reactions (0.28 eV off, or about 100% of their mean size). On those molecules ωB97M-V (7%) and CCSD(T) (5%) met our marks. The highest step of one atom's removal didn't predict the measured activation energies of eight whole etches of Si and SiO₂, and missed our mark. Three of those, all by halogens or their atoms, had a stage for which no path to a stable product was found, and the other five were off by 0.8 eV on average (about 80%). These checks, and any counts of repeated searches, are from calculations in our DFT code, another code. The quickest 26 of 28 steps that were searched afresh in both codes had the same sort of outcome, though in one a search found only a part of the path. Their r²SCAN+rVV10 barriers and other energies differed by a mean 0.018 eV (under 2%), and by at most 0.05 eV but for two reaction energies (0.13 and 0.28 eV), whose searches probably found different products. The other 2 weren't compared. RPBE has no dispersion term, so can put a state that dispersion binds, as it does a large adsorbed molecule, far too high. The methods' agreement is therefore also counted without it."], "members": [{"member": "HCl", "note": "Its own record lists a doubt. It's to the lowest product found. The first search's product gives -0.45 eV in r²SCAN+rVV10. ", "r²SCAN+rVV10": -0.76, "HSE06-D3(BJ)": -0.75, "rev-vdW-DF2": -0.66, "RPBE": 0.02}, {"member": "HF", "note": "Its own record lists a doubt.", "r²SCAN+rVV10": -1.29, "HSE06-D3(BJ)": -1.12, "rev-vdW-DF2": -1.09, "RPBE": -0.64}, {"member": "H₂O", "note": "Its own record lists a doubt. It's to the lowest product found. The path's own is -0.67 eV in r²SCAN+rVV10.", "r²SCAN+rVV10": -0.78, "HSE06-D3(BJ)": -0.65, "rev-vdW-DF2": -0.62, "RPBE": -0.06}], "agreement": {"margin": 0.03, "all methods but RPBE": {"on_each_member's_sign": {"agree": 3, "disagree": 0}, "on_each_pair's_order": {"agree": 2, "disagree": 0, "too_close_to_tell": 1}}, "all methods": {"on_each_member's_sign": {"agree": 2, "disagree": 0, "too_close_to_tell": 1}, "on_each_pair's_order": {"agree": 2, "disagree": 1}}, "HSE06-D3(BJ) against r²SCAN+rVV10": {"on_each_member's_sign": {"agree": 3, "disagree": 0}, "on_each_pair's_order": {"agree": 2, "disagree": 0, "too_close_to_tell": 1}, "mean_difference": 0.103, "mean_absolute_difference_as_percent_of_the_mean_size": 11.0, "mean_absolute_difference_in_changes_between_members_as_percent_of_their_mean_size": 30.2}, "rev-vdW-DF2 against r²SCAN+rVV10": {"on_each_member's_sign": {"agree": 3, "disagree": 0}, "on_each_pair's_order": {"agree": 2, "disagree": 0, "too_close_to_tell": 1}, "mean_difference": 0.153, "mean_absolute_difference_as_percent_of_the_mean_size": 16.3, "mean_absolute_difference_in_changes_between_members_as_percent_of_their_mean_size": 18.9}, "RPBE against r²SCAN+rVV10": {"on_each_member's_sign": {"agree": 2, "disagree": 0, "too_close_to_tell": 1}, "on_each_pair's_order": {"agree": 2, "disagree": 0, "too_close_to_tell": 1}, "mean_difference": 0.717, "mean_absolute_difference_as_percent_of_the_mean_size": 76.0, "mean_absolute_difference_in_changes_between_members_as_percent_of_their_mean_size": 24.5}}}, {"quantity": "the adsorption energy, in eV", "methods_and_checks": ["Plane-wave PAW DFT on slabs in VASP 6.6.1, with no zero-point terms. A learned potential proposed the structures, r²SCAN+rVV10 converged them, and any other method is a single point on those. Where 17 saddles from the same search were set against experiments, mostly for small molecules on silicon and metals, r²SCAN+rVV10's energy from the gas was off by 0.38 eV on average (70% of their mean size), and too low in 16. Against seven measured activation energies of eliminations from silanes, halodisilanes and germanes in the gas, r²SCAN+rVV10 with zero-point terms was off by 0.18 eV on average (8%), and missed our mark on the changes between like reactions (0.28 eV off, or about 100% of their mean size). On those molecules ωB97M-V (7%) and CCSD(T) (5%) met our marks. The highest step of one atom's removal didn't predict the measured activation energies of eight whole etches of Si and SiO₂, and missed our mark. Three of those, all by halogens or their atoms, had a stage for which no path to a stable product was found, and the other five were off by 0.8 eV on average (about 80%). These checks, and any counts of repeated searches, are from calculations in our DFT code, another code. The quickest 26 of 28 steps that were searched afresh in both codes had the same sort of outcome, though in one a search found only a part of the path. Their r²SCAN+rVV10 barriers and other energies differed by a mean 0.018 eV (under 2%), and by at most 0.05 eV but for two reaction energies (0.13 and 0.28 eV), whose searches probably found different products. The other 2 weren't compared. RPBE has no dispersion term, so can put a state that dispersion binds, as it does a large adsorbed molecule, far too high. The methods' agreement is therefore also counted without it."], "members": [{"member": "HF", "note": "Its own record lists a doubt.", "r²SCAN+rVV10": -1.01, "HSE06-D3(BJ)": -0.94, "rev-vdW-DF2": -0.97, "RPBE": -0.64}, {"member": "H₂O", "note": "Its own record lists a doubt.", "r²SCAN+rVV10": -0.72, "HSE06-D3(BJ)": -0.68, "rev-vdW-DF2": -0.66, "RPBE": -0.19}], "agreement": {"margin": 0.03, "all methods but RPBE": {"on_each_member's_sign": {"agree": 2, "disagree": 0}, "on_each_pair's_order": {"agree": 1, "disagree": 0}}, "all methods": {"on_each_member's_sign": {"agree": 2, "disagree": 0}, "on_each_pair's_order": {"agree": 1, "disagree": 0}}, "HSE06-D3(BJ) against r²SCAN+rVV10": {"on_each_member's_sign": {"agree": 2, "disagree": 0}, "on_each_pair's_order": {"agree": 1, "disagree": 0}, "mean_difference": 0.055, "mean_absolute_difference_as_percent_of_the_mean_size": 6.4, "mean_absolute_difference_in_changes_between_members_as_percent_of_their_mean_size": 10.3}, "rev-vdW-DF2 against r²SCAN+rVV10": {"on_each_member's_sign": {"agree": 2, "disagree": 0}, "on_each_pair's_order": {"agree": 1, "disagree": 0}, "mean_difference": 0.05, "mean_absolute_difference_as_percent_of_the_mean_size": 5.8, "mean_absolute_difference_in_changes_between_members_as_percent_of_their_mean_size": 6.9}, "RPBE against r²SCAN+rVV10": {"on_each_member's_sign": {"agree": 2, "disagree": 0}, "on_each_pair's_order": {"agree": 1, "disagree": 0}, "mean_difference": 0.45, "mean_absolute_difference_as_percent_of_the_mean_size": 52.0, "mean_absolute_difference_in_changes_between_members_as_percent_of_their_mean_size": 55.2}}}]}